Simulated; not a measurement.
{"formula": "CdAlSbTe", "space_group": "R3m", "property": "point defect", "of": {"defect": "N on Te's site"}, "method": {"name": "HSE06 supercell at one k-point, with the atoms held where r²SCAN+rVV10 left them after a search in PBEsol, and corrected for its size", "program": "VASP 6.6.1, with our DFT code for the band gap and the permittivities, and pydefect 0.10.1 for the correction", "known_error": "Only two deep acceptors' levels were checked, which were 0.06 and 0.13 eV deeper than measured."}, "notes": ["Charges from +1 to −1 were calculated, in a supercell of 48 atoms whose images lie 11.8 Å apart. There, at one mean-value k-point, away from Γ, VASP relaxed ten defect structures with PBEsol, and then, with r²SCAN+rVV10, the best at each charge that the defect held. A relaxation stops, often at its first step in the second functional, once it is predicted to gain under 4 meV more in the first or 8 meV in the second, and that gain is counted. One that runs out of steps may have up to 50 meV left. The size correction (after Kumagai and Oba) uses a static permittivity of 11.0 to 11.6 by axis.", "Only the nearest neighbours are listed, so longer bonds may be left out.", "A shallow level's depth isn't the hybrid's own, since the model takes its mass and permittivity from the study in r²SCAN.", "The remaining notes are on the crystal's structure and ground state.", "The gap in r²SCAN+rVV10 is typically 20 to 30% too narrow, by our tests.", "With spin–orbit coupling a gap in r²SCAN+rVV10 is usually too narrow, so it needn't be nearer the real one than the gap without."], "caution": "Some of these results are doubtful; see the notes after them.", "structure": {"cell": {"a": 4.44, "c": 22.177}, "sites": [["Cd", "3a", 0, 0, 0], ["Al", "3a", 0, 0, 0.4946], ["Sb", "3a", 0, 0, 0.1249], ["Te", "3a", 0, 0, 0.614]], "relaxed_in": "r²SCAN+rVV10", "starting_structure": "a calculated one from the Materials Project"}, "values": {"host_band_gap_eV": 1.78, "stable_charges": [0, -1], "transition_levels": [{"charges": "0/-1", "above_valence_band_eV": 0.05, "below_conduction_band_eV": 1.73, "kind": "shallow acceptor"}]}, "ground_state": {"method": "r²SCAN+rVV10", "program": "our DFT code", "energy_above_hull_meV_per_atom": 15, "magnetic_order": "none"}, "notes_on_the_results": {"notes": ["VASP then ran HSE06 on two of the defect's structures and on the perfect cell, with the atoms held. Those are the states that were stable in r²SCAN or might become so, and the hybrid hasn't tested any other charge. The valence-band top is the perfect cell's highest level, moved by r²SCAN's step from its k-point to the true top, and the gap of 1.8 eV is HSE06's by our DFT code. These values leave out spin–orbit coupling, which narrows the ground state's gap by 0.23 eV.", "As the Fermi level rises through the gap, the defect's charge goes from 0 to −1. (0/−1) is shallow: no deeper state of its hole was found, and a hydrogen-like model with a calculated band mass of 0.45 free-electron masses binds it by roughly 0.049 eV. No positive state was found to be stable in the gap.", "Counting from the valence-band top, the study from r²SCAN+rVV10's energies, in the same gap, has (0/−1) shallow, about 0.049 eV from the valence-band top by a hydrogen-like model.", "At a charge of −1, it has 1 Al at 1.84 Å and 3 Cd at 2.24 Å, where Te had 1 Al at 2.65 Å and 3 Cd at 2.82 Å, and one Al atom has moved 0.7 Å towards the defect's site.", "In HSE06 some of the charge is in a band at a charge of 0, so that state is left out.", "These further numbers aren't settled. A state at a charge of 0 isn't counted, since some of the charge is in a band. If it is counted, then by HSE06's own states, at 0 and −1, (0/−1) lies 0.06 eV above the valence-band top. The energy of so spread a hole depends on the cell. At its one k-point, the perfect crystal's highest filled level lies 0.18 eV below the valence-band top, and the hole gains up to 0.09 eV by exchange with itself."]}, "run_times": {"this_property": ["Our DFT code, r²SCAN single point, 2 runs (4 atoms): 2 s (75 k-points) and 7 s (338 k-points) on 4 vCPUs.", "Our DFT code, r²SCAN single point with band energies, 3 runs (4 atoms): from 3 s (75 k-points, bands at 3 k-points) to 14 s (196 k-points, bands at 4 k-points) on 4 vCPUs (AMD EPYC), summing to 23 s.", "Our DFT code, HSE06 single point with band energies (4 atoms, 75 k-points, bands at 1 k-point): 25 s on 16 vCPUs (AMD EPYC).", "Our DFT code, r²SCAN DFPT Γ-point phonons, permittivity and Born charges with their ground state (4 atoms, 108 k-points, 432-point k-mesh for the density and further k-points of its own for the field's response): 3.5 min on 4 vCPUs (Intel Xeon).", "pydefect, finite-size charge corrections, 10 runs: 2 to 3 s each on 4 vCPUs, summing to 21 s.", "Its runs, timed or not, include those on the perfect crystal, and the semilocal search for the defect's structures."]}}